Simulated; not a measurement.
{"material": "amorphous SiO₂/largely crystalline HfO₂ with an oxide layer of 50% Cs and 50% Nb", "family": "dipole layers between amorphous silica and largely crystalline hafnia", "design": {"dopant": "Cs", "codopant": "Nb", "share": 50}, "added_cations_1e14_per_cm2": {"Cs": 3.63, "Nb": 3.63}, "method": "Learned potentials made this structure. NEP89 quenched the two films, and PET-MAD relaxed them, and then, with every mass set to 25 u, melted the middle of the stack at 5000 K, held it at 3200 K for 4.5 ps, cooled it to 1400 K in 9 ps and then to 100 K, and relaxed it. r²SCAN at 500 eV (PAW, Γ point, dipole correction) then relaxed it for up to 12 steps, towards 0.12 eV/Å. Atoms tagged 0 stayed where the potentials put them, and those tagged 2 moved as one body. The undoped stacks' and crystalline oxides' values were calculated beforehand in the DFT code, with the same PAW files. A threshold shift is the vacuum step of a blank, which is the same stack with a layer of HfO₂, less this stack's.", "check_against_measurements": "This method missed its check: for six elements, differences between mean shifts were 0.32 V off, where 0.25 was allowed and predicting no change gives 0.44. That supports a large change's direction, and not its size. The other quantities are unchecked. No measured shift was compared for Cs. No measured shift was compared for Nb.", "limits": "There is no silicon channel, gate metal or fixed charge, and the layer was put at the interface by hand. The potentials have no explicit long-range electrostatics. PET-MAD's energies favour large dipoles more than r²SCAN's do, so it probably exaggerates differences between layers. The slab's free faces can set its gap. The melt's height is fixed by an assumed volume for each oxide, which the added thickness mostly repeats.", "note": "This is one small glass. Its step scatters from glass to glass by 0.6 to 1.2 V, depending on the layer, so only the mean of many is a prediction. A state's shares are as the DFT code divides it among the atoms, and another division would give other shares.", "zero_of_the_shifts": "The blank only adds HfO₂ to HfO₂, which should shift nothing, yet its vacuum step lies 0.26 ± 0.05 V from that of the stack with no layer, for an unknown cause. So the zero of these shifts is unsure by about that much, and those from the blank were mostly more negative than the measured ones.", "threshold_shift_of_all_cells_V": {"mean": -1.12, "standard_error": 0.103, "cells": 126, "mean_from_the_stack_with_no_layer": -0.86}, "r2SCAN": {"vacuum_step_hafnia_less_silica_eV": -2.181, "slab_gap_eV": 2.664, "highest_filled_state_shares": {"O": 0.95, "Si": 0.03, "Hf": 0.0, "Nb": 0.01, "Cs": 0.01}, "lowest_empty_state_shares": {"O": 0.33, "Si": 0.0, "Hf": 0.07, "Nb": 0.59, "Cs": 0.0}, "threshold_shift_V": 0.611, "largest_force_left_eV_per_angstrom": 0.035, "dopants": {"Cs": {"effective_coordination_number": 6.2, "oxygen_bond_angstrom": 3.217, "share_of_its_oxygens_on_Si": 0.43, "share_of_its_oxygens_on_Hf": 0.52}, "Nb": {"effective_coordination_number": 4.98, "oxygen_bond_angstrom": 1.948, "share_of_its_oxygens_on_Si": 0.09, "share_of_its_oxygens_on_Hf": 0.82}}, "Si_O_Si_bridges": 47, "oxygens_on_one_Si": 3, "O_O_bonds": 0}, "structure_from_the_learned_potentials": {"cell_angstrom": [10.5, 10.5, 30.0], "elements": "O Si Si O O Si Si O O Si O O O O O O Si Si O O O O O Si O O O O O Si O O Si Si Si O O O O O Si O Si O O Si O Si O O O O O O Si Si Si O Si O Si O O O O O Si Si Si O O O O O O O Hf O O Hf Hf O Hf O Hf O O Hf O O O Hf O O Hf O Hf O O Hf O O O O Hf O O O Hf Hf O O O Hf O Hf O Hf O O O Hf O Hf O Hf O O O Hf O O Hf O O Hf O Hf O O O Hf O O Nb Nb Nb O Cs Cs O O O Nb Cs O O O O O O O O Cs", "tags": "01110110100100100000110011110000010110001101001101000110001101001101100012212112121121211212222111121122221221122221211121122112121112212211212211111111111111111111", "positions_angstrom": [[3.617, 1.126, 7.293], [0.489, 0.811, 11.42], [8.101, 0.753, 11.807], [8.081, 0.824, 10.185], [2.63, 7.328, 5.466], [7.018, 5.851, 11.548], [3.298, 1.582, 11.413], [6.095, 4.151, 5.703], [7.07, 7.092, 12.594], [1.507, 3.139, 6.089], [9.418, 0.23, 5.92], [1.948, 8.24, 9.93], [2.141, 4.634, 5.85], [0.182, 6.115, 5.912], [6.165, 2.924, 10.064], [10.441, 2.784, 5.757], [6.279, 2.517, 5.894], [1.749, 6.162, 6.242], [7.219, 9.412, 6.772], [8.988, 1.961, 7.843], [3.948, 0.212, 11.947], [7.821, 9.768, 12.395], [2.459, 2.173, 5.192], [8.832, 9.543, 6.873], [6.508, 4.433, 12.231], [5.546, 9.139, 13.378], [5.904, 6.168, 10.433], [0.62, 7.67, 12.696], [9.32, 8.074, 6.477], [2.61, 7.685, 8.562], [4.846, 8.746, 6.233], [6.202, 2.205, 7.492], [6.778, 5.261, 6.694], [7.09, 8.596, 13.26], [9.443, 6.507, 6.848], [0.115, 1.248, 9.879], [6.943, 1.813, 12.312], [1.699, 2.822, 7.684], [9.465, 6.393, 8.48], [7.808, 2.2, 5.442], [0.696, 8.09, 11.064], [4.839, 8.486, 10.936], [3.26, 8.761, 6.01], [9.615, 8.145, 10.477], [5.09, 1.649, 5.177], [9.194, 1.832, 6.218], [3.101, 1.614, 9.803], [4.332, 9.178, 12.274], [9.324, 9.931, 8.371], [0.572, 6.264, 10.668], [3.969, 6.852, 8.876], [2.619, 8.9, 7.487], [6.53, 4.688, 8.194], [0.86, 9.772, 11.522], [5.988, 2.976, 11.661], [3.077, 2.262, 8.32], [6.088, 8.315, 7.139], [6.265, 6.781, 6.649], [9.614, 6.557, 10.069], [1.751, 1.754, 11.942], [3.602, 1.123, 5.662], [4.382, 2.717, 11.953], [8.343, 5.433, 6.349], [1.749, 6.509, 7.85], [7.674, 8.415, 14.743], [8.461, 5.665, 10.847], [5.746, 3.326, 8.571], [9.257, 0.891, 9.059], [5.164, 7.432, 9.791], [5.972, 8.356, 8.772], [3.092, 10.142, 5.159], [4.138, 3.494, 8.42], [1.355, 7.727, 19.186], [0.319, 7.926, 22.817], [0.368, 9.677, 24.772], [9.456, 9.5, 20.552], [1.734, 9.675, 23.297], [0.305, 3.791, 16.133], [2.618, 7.53, 15.337], [6.983, 2.668, 23.316], [0.192, 7.928, 20.768], [5.572, 0.923, 22.827], [7.999, 2.669, 19.22], [4.15, 2.63, 21.062], [9.574, 4.419, 24.408], [3.907, 4.343, 19.212], [8.427, 9.673, 24.837], [0.043, 4.482, 20.662], [9.182, 4.557, 19.048], [8.094, 4.418, 23.029], [9.153, 0.974, 19.076], [6.983, 6.169, 23.315], [3.17, 9.673, 24.831], [8.428, 6.172, 24.837], [1.734, 2.674, 23.294], [3.887, 0.999, 19.098], [5.318, 7.974, 20.737], [9.353, 6.408, 20.59], [2.267, 9.441, 17.482], [6.986, 9.67, 23.311], [1.455, 9.674, 21.104], [1.395, 1.042, 19.23], [5.613, 2.668, 24.788], [5.567, 4.418, 22.829], [1.733, 6.175, 23.297], [2.849, 7.925, 23.013], [3.854, 7.892, 19.294], [8.097, 7.92, 23.024], [9.573, 7.921, 24.407], [5.319, 4.349, 20.757], [6.692, 6.085, 21.166], [5.568, 7.914, 22.828], [8.427, 2.668, 24.841], [9.575, 0.922, 24.406], [5.614, 6.167, 24.788], [2.71, 2.663, 19.648], [0.317, 4.424, 22.816], [5.358, 0.931, 20.673], [6.889, 7.899, 19.426], [7.711, 6.361, 17.585], [0.37, 2.674, 24.773], [1.511, 7.632, 17.013], [9.44, 2.747, 20.775], [4.316, 4.422, 24.409], [5.612, 9.671, 24.778], [8.849, 7.597, 16.182], [1.46, 6.148, 21.16], [2.851, 0.923, 23.011], [6.712, 2.665, 21.082], [4.316, 7.921, 24.409], [4.207, 6.127, 20.92], [6.73, 9.77, 21.136], [0.008, 0.946, 20.643], [2.847, 4.427, 23.013], [0.369, 6.172, 24.774], [7.901, 9.808, 19.256], [0.322, 0.928, 22.815], [4.317, 0.921, 24.408], [4.231, 9.726, 20.893], [1.417, 2.683, 21.204], [8.1, 0.921, 23.021], [2.724, 9.762, 19.387], [3.17, 2.674, 24.824], [3.17, 6.176, 24.828], [1.646, 8.567, 14.051], [7.757, 6.046, 19.404], [2.824, 6.074, 19.472], [8.264, 3.11, 17.253], [0.216, 4.578, 13.092], [4.528, 0.074, 15.91], [10.316, 6.448, 17.281], [9.618, 1.2, 12.283], [6.636, 0.95, 19.044], [9.431, 4.639, 16.815], [10.387, 0.878, 16.243], [2.808, 6.154, 17.632], [0.142, 8.337, 15.532], [8.529, 9.048, 17.545], [1.863, 10.296, 14.356], [1.458, 4.393, 19.281], [8.73, 5.602, 15.357], [6.649, 4.46, 19.206], [3.165, 8.298, 12.862], [5.185, 5.829, 15.622]]}, "structure_after_r2SCAN": {"cell_angstrom": [10.5, 10.5, 30.0], "elements": "O Si Si O O Si Si O O Si O O O O O O Si Si O O O O O Si O O O O O Si O O Si Si Si O O O O O Si O Si O O Si O Si O O O O O O Si Si Si O Si O Si O O O O O Si Si Si O O O O O O O Hf O O Hf Hf O Hf O Hf O O Hf O O O Hf O O Hf O Hf O O Hf O O O O Hf O O O Hf Hf O O O Hf O Hf O Hf O O O Hf O Hf O Hf O O O Hf O O Hf O O Hf O Hf O O O Hf O O Nb Nb Nb O Cs Cs O O O Nb Cs O O O O O O O O Cs", "tags": "01110110100100100000110011110000010110001101001101000110001101001101100012212112121121211212222111121122221221122221211121122112121112212211212211111111111111111111", "positions_angstrom": [[3.617, 1.126, 7.293], [0.495, 0.817, 11.421], [8.105, 0.779, 11.8], [8.083, 0.841, 10.183], [2.63, 7.328, 5.466], [7.014, 5.877, 11.554], [3.301, 1.602, 11.405], [6.095, 4.151, 5.703], [7.074, 7.121, 12.605], [1.507, 3.139, 6.089], [9.418, 0.23, 5.92], [1.94, 8.234, 9.936], [2.141, 4.634, 5.85], [0.182, 6.115, 5.912], [6.173, 2.934, 10.066], [10.441, 2.784, 5.757], [6.279, 2.517, 5.894], [1.749, 6.162, 6.242], [7.219, 9.412, 6.772], [8.988, 1.961, 7.843], [3.958, 0.24, 11.956], [7.825, 9.798, 12.4], [2.459, 2.173, 5.192], [8.832, 9.543, 6.873], [6.504, 4.458, 12.234], [5.533, 9.15, 13.369], [5.904, 6.195, 10.442], [0.593, 7.668, 12.704], [9.32, 8.074, 6.477], [2.61, 7.685, 8.562], [4.846, 8.746, 6.233], [6.202, 2.205, 7.492], [6.778, 5.261, 6.694], [7.082, 8.631, 13.257], [9.443, 6.507, 6.848], [0.124, 1.228, 9.877], [6.954, 1.843, 12.316], [1.699, 2.822, 7.684], [9.465, 6.393, 8.48], [7.808, 2.2, 5.442], [0.689, 8.09, 11.067], [4.788, 8.487, 10.937], [3.26, 8.761, 6.01], [9.614, 8.154, 10.476], [5.09, 1.649, 5.177], [9.194, 1.832, 6.218], [3.11, 1.608, 9.801], [4.313, 9.201, 12.273], [9.324, 9.931, 8.371], [0.564, 6.271, 10.67], [3.969, 6.852, 8.876], [2.619, 8.9, 7.487], [6.53, 4.688, 8.194], [0.862, 9.774, 11.552], [5.992, 2.999, 11.656], [3.077, 2.262, 8.32], [6.088, 8.315, 7.139], [6.265, 6.781, 6.649], [9.61, 6.569, 10.064], [1.756, 1.765, 11.94], [3.602, 1.123, 5.662], [4.384, 2.741, 11.951], [8.343, 5.433, 6.349], [1.749, 6.509, 7.85], [7.64, 8.481, 14.754], [8.457, 5.687, 10.857], [5.746, 3.326, 8.571], [9.26, 0.892, 9.054], [5.153, 7.446, 9.79], [5.972, 8.356, 8.772], [3.092, 10.142, 5.159], [4.138, 3.494, 8.42], [1.264, 7.904, 19.219], [0.217, 8.098, 22.868], [0.266, 9.849, 24.823], [9.371, 9.659, 20.586], [1.632, 9.847, 23.348], [0.236, 3.915, 16.19], [2.528, 7.669, 15.364], [6.88, 2.841, 23.366], [0.117, 8.105, 20.814], [5.469, 1.096, 22.878], [7.917, 2.828, 19.267], [4.06, 2.798, 21.12], [9.472, 4.592, 24.458], [3.823, 4.519, 19.278], [8.324, 9.845, 24.888], [-0.035, 4.646, 20.701], [9.104, 4.715, 19.102], [7.992, 4.59, 23.08], [9.077, 1.136, 19.12], [6.88, 6.342, 23.366], [3.067, 9.846, 24.882], [8.326, 6.345, 24.888], [1.631, 2.846, 23.345], [3.811, 1.177, 19.143], [5.238, 8.148, 20.786], [9.276, 6.595, 20.606], [2.227, 9.597, 17.518], [6.884, 9.843, 23.362], [1.369, 9.839, 21.157], [1.315, 1.203, 19.285], [5.51, 2.841, 24.839], [5.465, 4.59, 22.88], [1.63, 6.348, 23.348], [2.746, 8.098, 23.064], [3.776, 8.06, 19.359], [7.995, 8.093, 23.075], [9.47, 8.094, 24.458], [5.235, 4.519, 20.804], [6.61, 6.256, 21.215], [5.466, 8.086, 22.879], [8.325, 2.84, 24.892], [9.472, 1.094, 24.457], [5.511, 6.339, 24.839], [2.633, 2.835, 19.705], [0.215, 4.596, 22.867], [5.274, 1.1, 20.714], [6.802, 8.065, 19.479], [7.629, 6.519, 17.636], [0.268, 2.847, 24.824], [1.447, 7.8, 17.038], [9.357, 2.91, 20.818], [4.213, 4.595, 24.46], [5.51, 9.843, 24.829], [8.796, 7.723, 16.229], [1.378, 6.325, 21.206], [2.749, 1.095, 23.062], [6.621, 2.834, 21.138], [4.214, 8.094, 24.46], [4.12, 6.298, 20.976], [6.64, 9.94, 21.187], [-0.079, 1.107, 20.682], [2.745, 4.599, 23.064], [0.266, 6.345, 24.825], [7.823, 9.97, 19.289], [0.22, 1.101, 22.866], [4.215, 1.094, 24.459], [4.139, 9.902, 20.94], [1.327, 2.856, 21.251], [7.997, 1.093, 23.072], [2.643, 9.942, 19.427], [3.068, 2.846, 24.875], [3.068, 6.348, 24.88], [1.562, 8.668, 14.034], [7.677, 6.214, 19.446], [2.746, 6.257, 19.525], [8.185, 3.263, 17.308], [0.176, 4.602, 13.07], [4.324, 0.331, 15.788], [10.253, 6.594, 17.334], [9.624, 1.216, 12.281], [6.561, 1.113, 19.093], [9.367, 4.776, 16.87], [10.204, 0.998, 16.192], [2.75, 6.339, 17.689], [0.07, 8.469, 15.554], [8.451, 9.19, 17.59], [1.727, 10.407, 14.327], [1.371, 4.56, 19.326], [8.667, 5.737, 15.417], [6.57, 4.626, 19.261], [3.128, 8.383, 12.917], [5.104, 6.132, 15.538]]}, "run_times": ["melt and quench of 2 cells with the learned potential PET-MAD, 64 runs (164 atoms): 2,175 to 7,073 s each on 4 vCPUs (AMD EPYC, Intel Xeon).", "r²SCAN relaxation, 127 runs (164 atoms): 113 to 1,420 s each on 16 vCPUs (AMD EPYC, Intel Xeon).", "HSE06 single point, 4 runs (164 atoms): 481 to 994 s each on 16 vCPUs (AMD EPYC, Intel Xeon)."]}